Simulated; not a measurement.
{"fragment": "O", "formula": "O", "covered_by": "Si*, 20 in the cell, or 14.8 a nm²", "face": "Mo₃Si(110)", "about": "Part of a network of reactions for the thermal atomic layer deposition of Mo3Si on itself. The slab was cut from the crystal at rev-vdW-DF2's lattice (a = 4.891 Å), and is 6.7 Å thick, with its lowest 44% of atoms held and Si outermost. In rev-vdW-DF2 it had the lowest surface energy of 15 endings of 5 low-index faces that aren't polar, each in its smallest cell, at chemical potentials midway between those of the film's equilibria with its two neighbouring solids. In rev-vdW-DF2's tests of this slab with Cl, CO and an adatom, a finer k-mesh than the energies' moved an energy of adsorption by up to 0.008 eV (0.5%), a wider cell (where the site was the same) by 0.005 eV (0.3%), and more held layers by 0.05 eV (3.1%), where the percentages are of those energies' mean size.", "method": "Plane-wave PAW DFT in our DFT code. rev-vdW-DF2 made the structures and vibrations, from starts that learned potentials proposed, and r²SCAN+rVV10, optB88-vdW and RPBE are single points on those structures. optB88-vdW is close kin to rev-vdW-DF2, so their agreement shows little. RPBE has no dispersion, so it binds large fragments too weakly, to the slab and to each other. A star marks what is adsorbed. Energies are electronic, with no zero-point energy unless they say so. PET-MAD ran with D3 dispersion. The slab is Mo48Si24, with its lowest 32 atoms held, in a cell of 1.35 nm² by 22.5 Å, with a dipole correction. Its k-mesh is 2×2 shifted for structures and 3×3 shifted for energies, which are extrapolated from a Gaussian smearing of 0.2 eV. Each energy had a search for lower electronic states. rev-vdW-DF2's also tested for a magnet, and the other methods have spin only where it found one. In a bond or a structure the slab's atoms are marked (s) and the layer's (l), and z is from the slab's highest atom under the layer alone. Atoms count as bonded within 1.22 times the sum of their covalent radii plus 0.1 Å, and hollows of different stacking aren't told apart. Wavenumbers are with the slab held still, so by the reduced mass the stretch of a bond to one of its atoms is too low, by up to about half where that atom is much the lighter. The layer is held still too, so the stretch of a heavy atom's bond to one of its light atoms can be several times too low. The layer serves as the surface. Its atoms stay near their places in the lowest arrangement found in which all touch the slab, and none of the slab's moves by over about 1.8 Å. Each energy is taken against that layer alone. Whatever the equation names is added to the whole layer. Whether such a layer would form, or last at a process's temperature, isn't tested here.", "the_layer_alone_in_rev-vdW-DF2": {"copies_by_their_bonds": {"Si to 3 Mo and 2 Si": 8, "Si to 2 Mo and 1 Si": 4, "Si to 1 Mo and 1 Si": 4, "Si to 2 Mo and 2 Si": 2, "Si to 1 Mo": 2}, "contacts_of_bonding_length_between_copies": {"Si–Si": 27}}, "known_errors": ["Against 9 binding energies of H, O and small molecules on Ru, Rh and Ir, derived from measurements, the mean absolute error was 0.33 eV (29% of the mean size) in rev-vdW-DF2, 0.49 (43%) in r²SCAN+rVV10, 0.33 (29%) in optB88-vdW and 0.29 (25%) in RPBE. In rev-vdW-DF2, all of them were too strong. RPBE's error is mostly that of NH₃ and two alkanes, which it binds too weakly or not at all. In rev-vdW-DF2, 7 differences between them of over 0.2 eV (0.61 on average) were 25% off, and 100% had the right sign. So rev-vdW-DF2 missed our pass mark (0.2 eV and 25%, with differences under 50% off and 85% right in sign). Trends between faces are barely tested. No measured case had a halogen, a precursor or a large ligand, or was on Mo or a compound.", "That check is of clean faces. Among spectators only two values were checked, water's binding among O on Ru and CO's barrier to burning among O on Rh (with 0.44 of a layer, against the measured 0.5), and the mean absolute error was 0.18 eV (20% of the mean size) in rev-vdW-DF2, 0.33 (37%) in r²SCAN+rVV10, 0.18 (21%) in optB88-vdW and 0.27 (30%) in RPBE. These are too few for a pass.", "A lower arrangement may exist. A fragment that is no step's reactant has seldom had such a start.", "Of 161 random states and tops on covered faces, a search twice as long from another seed found one lower by over 0.1 eV for 29 (18%), by 1.12 eV at most, and only a higher one for 25. It found one for 1 of the 2 that had none.", "In 14 random cases with no spin in the narrower cells, VASP's r²SCAN+rVV10 gave the saddles' heights over their two ends within 0.008 eV of this program's on average (1.0% of their mean size), and 0.04 eV at worst."], "search": "The learned potential PET-MAD relaxed 32 starts. Another learned potential relaxed the lowest again, with more starts. DFT relaxed 2 of the proposed structures.", "reaction": "H2O(g) → O* + H2(g)", "its_energy_eV": {"covered": {"rev-vdW-DF2": -1.64, "r²SCAN+rVV10": -1.75, "optB88-vdW": -1.92, "RPBE": -1.21, "range": "0.71 eV, 44% of their mean size (0.28 eV without RPBE)", "signs": "agree"}, "clean": {"rev-vdW-DF2": -0.66, "r²SCAN+rVV10": -0.6, "optB88-vdW": -0.76, "RPBE": -0.25}}, "rise_from_the_clean_face_eV": {"rev-vdW-DF2": -0.98, "r²SCAN+rVV10": -1.15, "optB88-vdW": -1.16, "RPBE": -0.96, "range": "0.20 eV, 19% of their mean size (0.18 eV without RPBE)", "signs": "agree"}, "in_rev-vdW-DF2": {"bonded": "O to 2 Si", "bonded_on_the_clean_face": "O to 2 Mo and 1 Si", "bonds_to_the_slab_Å": {"O1–Si(l)": [1.68, 1.69]}, "bader_charge_e": -1.62, "work_function_eV": {"the_layer_alone": 4.7, "with_it": 4.72}, "wavenumbers_cm-1": "222 507 664", "structure_Å": "O1 0.00 0.00 2.62; Si(l) -1.16 0.87 1.77; Si(l) 1.12 -0.87 1.69"}, "doubts": ["Some of these results are doubtful; see the notes after them."], "notes_on_the_results": {"doubts": ["O* moves distant atoms of the slab or the layer by up to 0.68 Å, so its energy may include a change of the face itself."]}, "run_times": ["a search for a fragment's layers with the learned potential PET-MAD (104 atoms): 2,033 s on 16 vCPUs (AMD EPYC).", "anneals by molecular dynamics, and relaxations with a learned potential, and not DFT (92 atoms): 119 s on one shared H100.", "relaxations with a learned potential, and not DFT, 2 runs (92 to 93 atoms): 2 to 10 s each on one shared H100.", "rev-vdW-DF2 relaxation of a slab in our DFT code, 7 runs (92 to 93 atoms): 85 to 210 s each on 16 vCPUs (AMD EPYC, Intel Xeon).", "rev-vdW-DF2 single point on a slab in our DFT code, with a search for lower electronic states, 3 runs (92 to 93 atoms): 78 to 660 s each on 16 vCPUs (AMD EPYC, Intel Xeon).", "a search for a fragment's poses with the learned potential PET-MAD (93 atoms): 141 s on 16 vCPUs (AMD EPYC).", "r²SCAN+rVV10 single point on a slab in our DFT code, with a search for lower electronic states, 2 runs (92 to 93 atoms): 172 to 185 s each on 16 vCPUs (AMD EPYC).", "optB88-vdW single point on a slab in our DFT code, with a search for lower electronic states, 2 runs (92 to 93 atoms): 56 to 115 s each on 16 vCPUs (AMD EPYC, Intel Xeon).", "RPBE single point on a slab in our DFT code, with a search for lower electronic states, 2 runs (92 to 93 atoms): 55 to 66 s each on 16 vCPUs (AMD EPYC, Intel Xeon).", "rev-vdW-DF2 force constants of an adsorbate by finite differences in our DFT code (93 atoms): 179 s on 16 vCPUs (Intel Xeon)."]}